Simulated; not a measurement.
{"step": "W(C2H4)F5* → WF5* + C2H4*", "face": "W(110)", "about": "Part of a network of reactions for the thermal atomic layer deposition of W on itself. The slab was cut from the crystal at rev-vdW-DF2's lattice (a = 3.172 Å), and is 6.7 Å thick, with its lowest 50% of atoms held. In rev-vdW-DF2's tests of this slab with Cl, CO and an adatom, a finer k-mesh than the energies' moved an energy of adsorption by up to 0.04 eV (2.1%), a wider cell (where the site was the same) by 0.010 eV (0.5%), and more held layers by 0.02 eV (0.8%), where the percentages are of those energies' mean size.", "method": "Plane-wave PAW DFT in our DFT code. rev-vdW-DF2 made the structures and vibrations, from starts that learned potentials proposed, and r²SCAN+rVV10, optB88-vdW and RPBE are single points on those structures. optB88-vdW is close kin to rev-vdW-DF2, so their agreement shows little, and RPBE has no dispersion, so it binds large fragments too weakly. A star marks what is adsorbed. Each fragment is alone in its cell on a clean face, where a film that grows is crowded and rough. Energies are electronic, with no zero-point energy unless they say so. The slab is W64, with its lowest 32 atoms held, in a cell of 1.14 nm² by 25 Å, with a dipole correction. Its k-mesh is 3×3 for structures and 3×3 for energies, which are extrapolated from a Gaussian smearing of 0.2 eV. Each energy had a search for lower electronic states. rev-vdW-DF2's also tested for a magnet, and the other methods have spin only where it found one. Wavenumbers are with the slab held still, so by the reduced mass the stretch of a bond to one of its atoms is too low, by up to about half where that atom is much the lighter. Reactants and products are each at their lowest found, and apart, from runs that aren't among those timed here. Atoms count as bonded within 1.22 times the sum of their covalent radii plus 0.1 Å, and hollows of different stacking aren't told apart.", "search": "The learned potential PET-MAD began 32 scans, and refined the lowest, which it also tried at 24 other places. Another learned potential climbed from 32 copies of the lowest tops. DFT tried 1 of the lowest paths, and a lower one may exist. Moves between sites and conformers are taken to be faster than the step. One calculator jumped between all these structures, which is the likely cause of any warning on its trajectory's energy.", "known_errors": ["Against 15 barriers of small molecules on Ru, Rh, Ir and NiAl, derived from measurements (three are those of functionals that match molecular beams, one of them RPBE), the mean absolute error was 0.41 eV (46% of the mean size) in rev-vdW-DF2, 0.50 (55%) in r²SCAN+rVV10, 0.35 (39%) in optB88-vdW and 0.16 (18%) in RPBE. On average rev-vdW-DF2 put the 7 from the gas 0.56 eV (77%) too low, the 5 splittings on the surface 0.29 eV (31%) too low and the 3 recombinations 0.28 eV (22%) too high. In rev-vdW-DF2, 29 differences between them of over 0.2 eV (0.87 on average) were 58% off, and 86% had the right sign. So rev-vdW-DF2 missed our pass mark (0.2 eV and 25%, with differences under 50% off and 85% right in sign). RPBE met it. Trends between faces are barely tested. No measured case had a halogen, a precursor or a large ligand, or was on Mo or a silicide.", "In all 26 whole reactions that were checked against tabulated enthalpies (of metal halides, carbonyls and RuO₄), all four methods put the way from the gaseous precursor to the film too far uphill, by a mean 1.6 to 1.9 eV a molecule (47% to 57% of the mean size). Their spread doesn't show this error, and how it's shared among the steps is unknown.", "A random 162 steps were searched again on PET-MAD alone, about three times as hard and from another seed. In rev-vdW-DF2 its top was over 0.1 eV lower (about 14% of a typical barrier) in 24, and that much higher in 11. Only 10 of the lower ones were converged saddles that lead to the products, and those were at most 0.5 eV lower.", "As a test of the program alone, VASP made r²SCAN+rVV10 single points on the same structures for 1099 steps of smaller fragments without spin. Its barriers differed from our DFT code's by a mean 0.004 eV (0.6% of their mean size), and by at most 0.03."], "outcome": "The top is a saddle that was converged on DFT's forces, with a negative curvature along its mode. DFT relaxations from its two sides gave the structures before and after it. Those could stop at 0.05 eV/Å, so either may be a shelf and no true minimum. The saddle's mode hardly changes the reacting W–C distance, so it's mainly another motion, such as a turn, a slide or an approach to the slab.", "top_above_the_reactants_eV": {"rev-vdW-DF2": 0.16, "r²SCAN+rVV10": 0.21, "optB88-vdW": 0.17, "RPBE": 0.1, "range": "0.11 eV, 69% of their mean size (0.05 eV without RPBE)"}, "reaction_energy_eV": {"rev-vdW-DF2": -1.15, "r²SCAN+rVV10": -1.22, "optB88-vdW": -1.15, "RPBE": -1.33, "range": "0.18 eV, 15% of their mean size (0.07 eV without RPBE)", "signs": "agree"}, "rates": {"about": "By transition-state theory, at kT/h over the highest in free energy of the top and the two sides, with no tunnelling, diffusion or count of equivalent paths. Where two fragments meet, a constant is per site, and is to be multiplied by both coverages. The adsorbate's atoms vibrate harmonically on a rigid slab, with imaginary modes and those under 50 cm⁻¹ raised to that, which understates the entropy of what is loosely bound.", "°C": [200, 300, 400], "forward": {"rev-vdW-DF2_zero_point_change_to_the_top_eV": 0.0, "rev-vdW-DF2_prefactor_over_the_top_at_300_°C_per_s": "3.9e+12", "log10_rate_constant_per_s": {"rev-vdW-DF2": [10.8, 11.1, 11.4], "r²SCAN+rVV10": [10.3, 10.7, 11.0], "optB88-vdW": [10.8, 11.1, 11.3], "RPBE": [11.5, 11.7, 11.9], "range": [1.2, 1.0, 0.9], "range_without_RPBE": [0.5, 0.4, 0.4]}}, "backward": {"rev-vdW-DF2_zero_point_change_to_the_top_eV": 0.02, "rev-vdW-DF2_prefactor_over_the_top_at_300_°C_per_s": "1.6e+12", "log10_rate_constant_per_s": {"rev-vdW-DF2": [-2.0, 0.4, 2.1], "r²SCAN+rVV10": [-3.2, -0.5, 1.3], "optB88-vdW": [-2.0, 0.5, 2.2], "RPBE": [-3.2, -0.5, 1.4], "range": [1.2, 1.0, 0.9], "range_without_RPBE": [1.2, 1.0, 0.9]}}}, "in_rev-vdW-DF2": {"apart": {"W(C2H4)F5*": "W to 4 W; C to 2 W; H to 1 W (×2); C to 3 W; F to 1 W (×3)", "WF5*": "W to 4 W; F to 1 W (×4)", "C2H4*": "C to 3 W; H to 1 W (×2); C to 2 W"}, "along_the_path": {"before": {"eV_against_the_top_on_the_structures_mesh": -0.17, "parting_W1–C2_Å": 2.68, "bonded": "W to 4 W; C to 2 W; H to 1 W (×2); C to 3 W; F to 1 W (×3)"}, "top": {"eV_against_the_top_on_the_structures_mesh": 0.0, "parting_W1–C2_Å": 3.27, "bonded": "W to 4 W; C to 2 W; H to 1 W (×2); C to 3 W; F to 1 W (×3)"}, "after": {"eV_against_the_top_on_the_structures_mesh": -0.14, "parting_W1–C2_Å": 3.46, "bonded": "W to 4 W; C to 2 W; H to 1 W (×2); C to 3 W; F to 2 W; F to 1 W (×2)"}}, "at_the_top": {"bonds_to_the_slab_Å": {"W1–W(s)": [2.69, 2.9, 3.02, 3.12], "C2–W(s)": [2.24, 2.31], "H3–W(s)": [1.99], "C5–W(s)": [2.3, 2.46, 2.49], "H6–W(s)": [2.0], "F8–W(s)": [2.15], "F10–W(s)": [2.18], "F12–W(s)": [2.21]}, "own_bonds_Å": {"C2–H3": 1.17, "C2–C5": 1.51, "C5–H6": 1.18, "W1–F8": 2.03, "W1–F9": 1.9, "W1–F10": 2.07, "W1–F11": 1.92, "W1–F12": 2.01}, "bader_charge_e": -1.96, "bader_charges_e": {"W1": 2.05, "C2": -0.42, "C5": -0.49, "F8": -0.68, "F9": -0.62, "F10": -0.69, "F11": -0.6, "F12": -0.68}, "work_function_eV": {"clean": 5.02, "with_it": 5.49}, "d_band_centre_of_the_bonded_atoms_when_clean_eV": 0.0, "largest_move_of_a_slab_atom_Å": 0.2, "wavenumbers_cm-1": "62i 57 73 110 122 159 186 188 216 225 245 279 309 330 373 381 413 424 437 451 499 566 593 668 715 841 944 986 1080 1149 1424 1425 2171 2281 2986 3068", "structure_Å": "W1 0.00 0.00 2.28; C2 -2.61 -1.92 1.83; H3 -3.75 -2.15 1.87; H4 -2.48 -1.32 2.74; C5 -1.87 -3.23 1.75; H6 -2.62 -4.12 1.91; H7 -1.14 -3.42 2.55; F8 1.44 1.41 2.00; F9 -0.56 -1.46 3.36; F10 -1.85 0.93 2.34; F11 0.06 0.96 3.94; F12 1.67 -1.13 2.31; W(s) -1.23 -1.49 0.12; W(s) -2.00 1.14 0.18; W(s) 1.56 -1.41 0.12; W(s) 0.71 1.22 -0.01; W(s) -3.98 -1.41 0.04; W(s) -3.01 -4.10 -0.04; W(s) -0.25 -4.04 0.04"}}, "doubts": ["Some of these results are doubtful; see the notes after them."], "notes_on_the_results": {"doubts": ["W(C2H4)F5* is 0.19 eV higher in rev-vdW-DF2 in the lowest pose found with no bond past the usual limit."]}, "run_times": ["a search for a fragment's poses with the learned potential PET-MAD (76 atoms): 797 s on 16 vCPUs (Intel Xeon).", "a search for a step's saddles with the learned potential PET-MAD (76 atoms): 863 s on 16 vCPUs (Intel Xeon).", "rev-vdW-DF2 search for a saddle and its ends in our DFT code, with the learned potential PET-MAD choosing the steps (76 atoms): 2,565 s on 16 vCPUs (Intel Xeon).", "rev-vdW-DF2 relaxation of a slab in our DFT code (64 atoms): 78 s on 16 vCPUs (Intel Xeon).", "rev-vdW-DF2 single point on a slab in our DFT code, with a search for lower electronic states, 3 runs (64 to 76 atoms): 122 to 408 s each on 16 vCPUs (AMD EPYC, Intel Xeon).", "r²SCAN+rVV10 single point on a slab in our DFT code, with a search for lower electronic states, 2 runs (64 to 76 atoms): 151 to 264 s each on 16 vCPUs (AMD EPYC).", "optB88-vdW single point on a slab in our DFT code, with a search for lower electronic states, 2 runs (64 to 76 atoms): 45 to 108 s each on 16 vCPUs (AMD EPYC, Intel Xeon).", "RPBE single point on a slab in our DFT code, with a search for lower electronic states, 2 runs (64 to 76 atoms): 29 to 46 s each on 16 vCPUs (AMD EPYC).", "searches for saddles and their ends with a learned potential, and not DFT (76 atoms): 21 s on one shared H100.", "rev-vdW-DF2 force constants of an adsorbate by finite differences in our DFT code, 2 runs (76 atoms): 1,395 to 1,829 s each on 16 vCPUs (Intel Xeon)."]}